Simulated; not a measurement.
{"series": "Wet etching by HF, with 3 further water molecules: Si–H, with H or OH on the centre", "what_changes": "the number of OH groups on the centre", "about": "These values are gathered from the members' own records, and the series may have further members that aren't given here. A pair of members is compared in the methods that have both. The methods disagree on it if two put it in opposite orders, each by more than any stated margin, and it's otherwise too close to tell if one is within that margin. Signs are counted likewise. A percentage is null where the mean size is within the margin. Agreement between methods doesn't show that they're right.", "quantities": [{"quantity": "the free-energy barrier at 25 °C, in kJ/mol, as the largest rise from the separate reactants, their complex or an intermediate", "methods_and_checks": ["Each cluster is a free molecule, whose name gives the bond that breaks after a dash, or as atoms 1 and 2 of its SMILES, and one step's rate isn't a film's etch rate. The functionals' values are def2-TZVPD single points by PySCF 2.15.1, in SMD water unless another continuum is named, on B3LYP-D4's structures, which a learned potential proposed, and with B3LYP-D4's vibrations. Any CCSD(T) is Psi4 1.11's DLPNO, with MP2's correction to the basis limit and ωB97M-V's solvation. The separate reactants are the cluster alone, and the etchant with its waters, each at 1 mol/L but for water, which is pure. Every method's barrier is along the path whose top is the lowest found by ωB97M-V, though it may start from a minimum beside that path, and every method's highest free energy is on that same path, which needn't be the lowest by the other methods. These calculations missed their check against measurements. ωB97M-V's barriers are 13 kJ/mol (17%) off on average for molecules in water, and order 49 of 53 clearly different pairs rightly, but its differences are about as far off as the measured ones are large. Against films' etch rates it's 27 kJ/mol (30%) off for Si, Ge and their compounds, and 44 (54%) too low for metals' oxides. It orders only 24 of 35 clear pairs of films rightly, and wrongly makes nitride faster than silica in dilute HF, and Ge slower than Si in H₂O₂."], "members": [{"member": "SiH₃–H", "note": "Associative.", "ωB97M-V": 83.5, "PBE0-D3(BJ)": 81.3, "r²SCAN-D4": 76.7, "LC-ωPBE-D3(BJ)": 83.2, "CCSD(T)": 97.0, "ωB97M-V in C-PCM": 94.6}, {"member": "SiH₂(OH)–H", "note": "Associative.", "ωB97M-V": 64.2, "PBE0-D3(BJ)": 56.4, "r²SCAN-D4": 45.7, "LC-ωPBE-D3(BJ)": 65.3, "CCSD(T)": 71.0, "ωB97M-V in C-PCM": 68.0}, {"member": "SiH(OH)₂–H", "note": "Associative. Its record lists a doubt.", "ωB97M-V": 67.1, "PBE0-D3(BJ)": 59.8, "r²SCAN-D4": 45.9, "LC-ωPBE-D3(BJ)": 70.3, "CCSD(T)": 72.8, "ωB97M-V in C-PCM": 72.4}, {"member": "Si(OH)₃–H", "note": "Associative.", "ωB97M-V": 72.1, "PBE0-D3(BJ)": 65.7, "r²SCAN-D4": 50.8, "LC-ωPBE-D3(BJ)": 75.8, "CCSD(T)": 77.0, "ωB97M-V in C-PCM": 77.9}], "agreement": {"margin": 4.0, "all methods": {"on_each_member's_sign": {"agree": 4, "disagree": 0}, "on_each_pair's_order": {"agree": 5, "disagree": 0, "too_close_to_tell": 1}}, "PBE0-D3(BJ) against ωB97M-V": {"on_each_member's_sign": {"agree": 4, "disagree": 0}, "on_each_pair's_order": {"agree": 5, "disagree": 0, "too_close_to_tell": 1}, "mean_difference": -5.92, "mean_absolute_difference_as_percent_of_the_mean_size": 8.3, "mean_absolute_difference_in_changes_between_members_as_percent_of_their_mean_size": 28.1}, "r²SCAN-D4 against ωB97M-V": {"on_each_member's_sign": {"agree": 4, "disagree": 0}, "on_each_pair's_order": {"agree": 5, "disagree": 0, "too_close_to_tell": 1}, "mean_difference": -16.9, "mean_absolute_difference_as_percent_of_the_mean_size": 23.6, "mean_absolute_difference_in_changes_between_members_as_percent_of_their_mean_size": 73.4}, "LC-ωPBE-D3(BJ) against ωB97M-V": {"on_each_member's_sign": {"agree": 4, "disagree": 0}, "on_each_pair's_order": {"agree": 5, "disagree": 0, "too_close_to_tell": 1}, "mean_difference": 1.93, "mean_absolute_difference_as_percent_of_the_mean_size": 2.9, "mean_absolute_difference_in_changes_between_members_as_percent_of_their_mean_size": 22.4}, "CCSD(T) against ωB97M-V": {"on_each_member's_sign": {"agree": 4, "disagree": 0}, "on_each_pair's_order": {"agree": 5, "disagree": 0, "too_close_to_tell": 1}, "mean_difference": 7.73, "mean_absolute_difference_as_percent_of_the_mean_size": 10.8, "mean_absolute_difference_in_changes_between_members_as_percent_of_their_mean_size": 42.8}, "ωB97M-V in C-PCM against ωB97M-V": {"on_each_member's_sign": {"agree": 4, "disagree": 0}, "on_each_pair's_order": {"agree": 5, "disagree": 0, "too_close_to_tell": 1}, "mean_difference": 6.5, "mean_absolute_difference_as_percent_of_the_mean_size": 9.1, "mean_absolute_difference_in_changes_between_members_as_percent_of_their_mean_size": 35.6}}}, {"quantity": "the path's highest free energy above the separate reactants at 25 °C, in kJ/mol", "methods_and_checks": ["Each cluster is a free molecule, whose name gives the bond that breaks after a dash, or as atoms 1 and 2 of its SMILES, and one step's rate isn't a film's etch rate. The functionals' values are def2-TZVPD single points by PySCF 2.15.1, in SMD water unless another continuum is named, on B3LYP-D4's structures, which a learned potential proposed, and with B3LYP-D4's vibrations. Any CCSD(T) is Psi4 1.11's DLPNO, with MP2's correction to the basis limit and ωB97M-V's solvation. The separate reactants are the cluster alone, and the etchant with its waters, each at 1 mol/L but for water, which is pure. Every method's barrier is along the path whose top is the lowest found by ωB97M-V, though it may start from a minimum beside that path, and every method's highest free energy is on that same path, which needn't be the lowest by the other methods. These calculations missed their check against measurements. ωB97M-V's barriers are 13 kJ/mol (17%) off on average for molecules in water, and order 49 of 53 clearly different pairs rightly, but its differences are about as far off as the measured ones are large. Against films' etch rates it's 27 kJ/mol (30%) off for Si, Ge and their compounds, and 44 (54%) too low for metals' oxides. It orders only 24 of 35 clear pairs of films rightly, and wrongly makes nitride faster than silica in dilute HF, and Ge slower than Si in H₂O₂."], "members": [{"member": "SiH₃–H", "ωB97M-V": 83.5, "PBE0-D3(BJ)": 81.3, "r²SCAN-D4": 76.7, "LC-ωPBE-D3(BJ)": 83.2, "CCSD(T)": 97.0, "ωB97M-V in C-PCM": 94.6}, {"member": "SiH₂(OH)–H", "ωB97M-V": 64.2, "PBE0-D3(BJ)": 56.4, "r²SCAN-D4": 45.7, "LC-ωPBE-D3(BJ)": 65.3, "CCSD(T)": 71.0, "ωB97M-V in C-PCM": 68.0}, {"member": "SiH(OH)₂–H", "ωB97M-V": 67.1, "PBE0-D3(BJ)": 59.8, "r²SCAN-D4": 45.9, "LC-ωPBE-D3(BJ)": 70.3, "CCSD(T)": 72.8, "ωB97M-V in C-PCM": 72.4}, {"member": "Si(OH)₃–H", "ωB97M-V": 72.1, "PBE0-D3(BJ)": 65.7, "r²SCAN-D4": 50.8, "LC-ωPBE-D3(BJ)": 75.8, "CCSD(T)": 77.0, "ωB97M-V in C-PCM": 77.9}], "agreement": {"margin": 4.0, "all methods": {"on_each_member's_sign": {"agree": 4, "disagree": 0}, "on_each_pair's_order": {"agree": 5, "disagree": 0, "too_close_to_tell": 1}}, "PBE0-D3(BJ) against ωB97M-V": {"on_each_member's_sign": {"agree": 4, "disagree": 0}, "on_each_pair's_order": {"agree": 5, "disagree": 0, "too_close_to_tell": 1}, "mean_difference": -5.92, "mean_absolute_difference_as_percent_of_the_mean_size": 8.3, "mean_absolute_difference_in_changes_between_members_as_percent_of_their_mean_size": 28.1}, "r²SCAN-D4 against ωB97M-V": {"on_each_member's_sign": {"agree": 4, "disagree": 0}, "on_each_pair's_order": {"agree": 5, "disagree": 0, "too_close_to_tell": 1}, "mean_difference": -16.9, "mean_absolute_difference_as_percent_of_the_mean_size": 23.6, "mean_absolute_difference_in_changes_between_members_as_percent_of_their_mean_size": 73.4}, "LC-ωPBE-D3(BJ) against ωB97M-V": {"on_each_member's_sign": {"agree": 4, "disagree": 0}, "on_each_pair's_order": {"agree": 5, "disagree": 0, "too_close_to_tell": 1}, "mean_difference": 1.93, "mean_absolute_difference_as_percent_of_the_mean_size": 2.9, "mean_absolute_difference_in_changes_between_members_as_percent_of_their_mean_size": 22.4}, "CCSD(T) against ωB97M-V": {"on_each_member's_sign": {"agree": 4, "disagree": 0}, "on_each_pair's_order": {"agree": 5, "disagree": 0, "too_close_to_tell": 1}, "mean_difference": 7.73, "mean_absolute_difference_as_percent_of_the_mean_size": 10.8, "mean_absolute_difference_in_changes_between_members_as_percent_of_their_mean_size": 42.8}, "ωB97M-V in C-PCM against ωB97M-V": {"on_each_member's_sign": {"agree": 4, "disagree": 0}, "on_each_pair's_order": {"agree": 5, "disagree": 0, "too_close_to_tell": 1}, "mean_difference": 6.5, "mean_absolute_difference_as_percent_of_the_mean_size": 9.1, "mean_absolute_difference_in_changes_between_members_as_percent_of_their_mean_size": 35.6}}}, {"quantity": "the free energy of the whole reaction with the neutral reagent, between separate molecules with no explicit water at 25 °C, in kJ/mol", "methods_and_checks": ["Each cluster is a free molecule, whose name gives the bond that breaks after a dash, or as atoms 1 and 2 of its SMILES, and one step's rate isn't a film's etch rate. The functionals' values are def2-TZVPD single points by PySCF 2.15.1, in SMD water unless another continuum is named, on B3LYP-D4's structures, which a learned potential proposed, and with B3LYP-D4's vibrations. Any CCSD(T) is Psi4 1.11's DLPNO, with MP2's correction to the basis limit and ωB97M-V's solvation. The separate reactants are the cluster alone, and the etchant with its waters, each at 1 mol/L but for water, which is pure.", "Against eight measured equilibria, ωB97M-V's net reactions are 28 kJ/mol (109%) too favourable for the four in which HF replaces a borate's OH, and 6 (47%) off on average for the rest.", "Against the NBS tables (Wagman et al., J. Phys. Chem. Ref. Data 11, Suppl. 2, 1982), ωB97M-V in SMD hydrates a lone HF 14 kJ/mol (43%) too weakly, and a water 4 kJ/mol (16%) too strongly, which by itself makes the side with HF too high."], "members": [{"member": "SiH₃–H", "ωB97M-V": -87.5, "PBE0-D3(BJ)": -78.3, "r²SCAN-D4": -92.1, "LC-ωPBE-D3(BJ)": -82.3, "CCSD(T)": -87.3, "ωB97M-V in C-PCM": -92.0}, {"member": "SiH₂(OH)–H", "ωB97M-V": -118.0, "PBE0-D3(BJ)": -109.0, "r²SCAN-D4": -124.3, "LC-ωPBE-D3(BJ)": -112.5, "CCSD(T)": -117.4, "ωB97M-V in C-PCM": -122.9}, {"member": "SiH(OH)₂–H", "ωB97M-V": -127.2, "PBE0-D3(BJ)": -118.6, "r²SCAN-D4": -134.5, "LC-ωPBE-D3(BJ)": -122.0, "CCSD(T)": -126.8, "ωB97M-V in C-PCM": -132.3}, {"member": "Si(OH)₃–H", "ωB97M-V": -122.5, "PBE0-D3(BJ)": -114.7, "r²SCAN-D4": -131.7, "LC-ωPBE-D3(BJ)": -117.7, "CCSD(T)": -122.8, "ωB97M-V in C-PCM": -127.5}], "agreement": {"margin": 4.0, "all methods": {"on_each_member's_sign": {"agree": 4, "disagree": 0}, "on_each_pair's_order": {"agree": 5, "disagree": 0, "too_close_to_tell": 1}}, "PBE0-D3(BJ) against ωB97M-V": {"on_each_member's_sign": {"agree": 4, "disagree": 0}, "on_each_pair's_order": {"agree": 5, "disagree": 0, "too_close_to_tell": 1}, "mean_difference": 8.65, "mean_absolute_difference_as_percent_of_the_mean_size": 7.6, "mean_absolute_difference_in_changes_between_members_as_percent_of_their_mean_size": 3.7}, "r²SCAN-D4 against ωB97M-V": {"on_each_member's_sign": {"agree": 4, "disagree": 0}, "on_each_pair's_order": {"agree": 5, "disagree": 0, "too_close_to_tell": 1}, "mean_difference": -6.85, "mean_absolute_difference_as_percent_of_the_mean_size": 6.0, "mean_absolute_difference_in_changes_between_members_as_percent_of_their_mean_size": 12.0}, "LC-ωPBE-D3(BJ) against ωB97M-V": {"on_each_member's_sign": {"agree": 4, "disagree": 0}, "on_each_pair's_order": {"agree": 6, "disagree": 0}, "mean_difference": 5.18, "mean_absolute_difference_as_percent_of_the_mean_size": 4.5, "mean_absolute_difference_in_changes_between_members_as_percent_of_their_mean_size": 1.7}, "CCSD(T) against ωB97M-V": {"on_each_member's_sign": {"agree": 4, "disagree": 0}, "on_each_pair's_order": {"agree": 5, "disagree": 0, "too_close_to_tell": 1}, "mean_difference": 0.225, "mean_absolute_difference_as_percent_of_the_mean_size": 0.3, "mean_absolute_difference_in_changes_between_members_as_percent_of_their_mean_size": 2.3}, "ωB97M-V in C-PCM against ωB97M-V": {"on_each_member's_sign": {"agree": 4, "disagree": 0}, "on_each_pair's_order": {"agree": 6, "disagree": 0}, "mean_difference": -4.88, "mean_absolute_difference_as_percent_of_the_mean_size": 4.3, "mean_absolute_difference_in_changes_between_members_as_percent_of_their_mean_size": 1.5}}}]}